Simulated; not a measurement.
{"formula": "ScPd6Zn", "space_group": "P4/mmm", "property": "relaxed structure and formation energy", "method": {"name": "r²SCAN", "program": "dft", "known_error": "On alloys and other crystals with few anions or none in our tests, it missed measured formation enthalpies by 0.05 eV per atom and volumes by 1.5% on average. Its competing phases and elements may have used any of our builds. Put on one zero, their energies agreed within 0.13 meV per atom in nine of ten, but about one magnetic run in fifty ended in another state."}, "notes": ["A learned potential took the relaxation's first steps, and DFT finished it. No distortion of lower symmetry was looked for, except any that an order of spins or orbitals brings, so the crystal may be unstable against one.", "The hull is built from a list of measured and predicted phases of these elements, in the same method. Most of those were relaxed by a learned potential and then loosely by DFT, which in a few left the potential's cell as it was.", "In our tests the cohesive energies of 22 transition metals missed by 0.4 eV per atom on average, and a compound carries its elements' errors in proportion.", "The states at the Fermi level are averaged over about 0.1 eV.", "A label such as Pd1 counts that element's sites, in the structure's order.", "The formation energy is relative to hcp Sc (ferromagnetic in r²SCAN, unlike the real metal; the moments lower that metal by about 40 meV per Sc atom), fcc Pd (ferromagnetic in r²SCAN, unlike the real metal; the moments lower that metal by about 10 meV per Pd atom) and hcp Zn.", "Our list of phases has no other structure of this formula, so none was compared."], "values": {"formation_energy_eV_per_atom": -0.598, "energy_above_hull_meV_per_atom": 26, "cohesive_energy_eV_per_atom": 4.36, "band_gap_eV": 0.0, "states_at_fermi_level_per_eV_per_atom": 0.77, "unenhanced_sommerfeld_coefficient_mJ_per_K2_per_mol_of_atoms": 1.81, "density_g_per_cm3": 10.27, "volume_Å3_per_atom": 15.13, "magnetic_order": "none", "dimensions_of_bonding": 3, "is_polar": false, "nearest_neighbours_Å": {"Pd–Pd": 2.72, "Pd–Zn": 2.75, "Sc–Pd": 2.77}, "neighbours": {"Sc": "12 Pd (4 at 2.77 and 8 at 2.80 Å) [cuboctahedron]", "Pd1": "2 Sc at 2.77 Å, 2 Zn at 2.77 Å and 8 Pd at 2.78 Å [cuboctahedron]", "Pd2": "8 Pd (2 at 2.72, 4 at 2.78 and 2 at 2.82 Å), 2 Zn at 2.75 Å and 2 Sc at 2.80 Å [cuboctahedron]", "Zn": "12 Pd (8 at 2.75 and 4 at 2.77 Å) [cuboctahedron]"}, "shortest_distances_of_other_pairs_Å": {"Sc–Zn": 3.92, "Sc–Sc": 3.93, "Zn–Zn": 3.93}, "lowest_mixture_of_other_formulas": [{"formula": "ScPd5", "space_group": "Cmmm", "share_of_atoms": 0.375, "formation_energy_eV_per_atom": -0.607, "structure_is_from": "OQMD"}, {"formula": "Pd2Zn", "space_group": "Pnma", "share_of_atoms": 0.375, "formation_energy_eV_per_atom": -0.48, "structure_is_from": "the Materials Project"}, {"formula": "ScPd3", "space_group": "Pm-3m", "share_of_atoms": 0.25, "formation_energy_eV_per_atom": -0.867, "structure_is_from": "the Materials Project"}], "energy_above_that_mixture_meV_per_atom": 26}, "structure": {"cell": {"a": 5.547, "c": 3.933}, "sites": [["Sc", "1a", 0, 0, 0], ["Pd", "2f", 0, 0.5, 0], ["Pd", "4k", 0.2545, 0.2545, 0.5], ["Zn", "1c", 0.5, 0.5, 0]], "relaxed_in": "r²SCAN", "before_relaxation": {"source": "a calculated one from the Alexandria database", "space_group": "P4/mmm", "cell": {"a": 5.591, "c": 3.98}, "sites": [["Sc", "1a", 0, 0, 0], ["Pd", "2f", 0, 0.5, 0], ["Pd", "4k", 0.2542, 0.2542, 0.5], ["Zn", "1c", 0.5, 0.5, 0]]}}, "notes_on_the_results": {"notes": ["No lower state came from starting with parallel or opposed spins."]}, "run_times": {"relaxation_and_ground_state": ["The learned potential PET-MAD, first guess at the structure, which DFT may not use (8 atoms): 14 s on 4 vCPUs (AMD EPYC).", "r²SCAN single point, 9 runs (8 atoms): from 8 s (250 k-points, light settings) to 22 s (250 k-points, spin-polarised, light settings) on 4 vCPUs (AMD EPYC), summing to 2.1 min.", "r²SCAN single point, 2 runs (16 atoms, 5×5×5 k-mesh, spin-polarised, light settings): 13 to 15 s each on 16 vCPUs (AMD EPYC).", "r²SCAN relaxation (8 atoms, 300 k-points, 4 steps): 15 s on 4 vCPUs (AMD EPYC).", "r²SCAN single point with band energies (8 atoms, 350 k-points, bands at 194 k-points): 17 s on 4 vCPUs (AMD EPYC).", "Together these used 19 vCPU-minutes."]}}